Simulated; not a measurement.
{"material": "amorphous SiO₂/largely crystalline HfO₂ with an oxide layer of 75% Sr and 25% Nb", "family": "dipole layers between amorphous silica and largely crystalline hafnia", "design": {"dopant": "Nb", "codopant": "Sr", "share": 75}, "added_cations_1e14_per_cm2": {"Nb": 1.81, "Sr": 5.44}, "method": "Learned potentials made this structure. NEP89 quenched the two films, and PET-MAD relaxed them, and then, with every mass set to 25 u, melted the middle of the stack at 5000 K, held it at 3200 K for 4.5 ps, cooled it to 1400 K in 9 ps and then to 100 K, and relaxed it. r²SCAN at 500 eV (PAW, Γ point, dipole correction) then relaxed it for up to 12 steps, towards 0.12 eV/Å. Atoms tagged 0 stayed where the potentials put them, and those tagged 2 moved as one body. The undoped stacks' and crystalline oxides' values were calculated beforehand in the DFT code, with the same PAW files. A threshold shift is the vacuum step of a blank, which is the same stack with a layer of HfO₂, less this stack's.", "check_against_measurements": "This method missed its check: for six elements, differences between mean shifts were 0.32 V off, where 0.25 was allowed and predicting no change gives 0.44. That supports a large change's direction, and not its size. The other quantities are unchecked. No measured shift was compared for Nb. Measured with Sr alone, in other stacks: the most negative of five caps of unknown dose (Kirsch et al., Applied Physics Letters, 2008), whose shifts were 0.25 to 0.6 V in size (Sivasubramani et al., VLSI Symposium 2007).", "limits": "There is no silicon channel, gate metal or fixed charge, and the layer was put at the interface by hand. The potentials have no explicit long-range electrostatics. PET-MAD's energies favour large dipoles more than r²SCAN's do, so it probably exaggerates differences between layers. The slab's free faces can set its gap. The melt's height is fixed by an assumed volume for each oxide, which the added thickness mostly repeats.", "note": "This is one small glass. Its step scatters from glass to glass by 0.6 to 1.2 V, depending on the layer, so only the mean of many is a prediction. A state's shares are as the DFT code divides it among the atoms, and another division would give other shares.", "zero_of_the_shifts": "The blank only adds HfO₂ to HfO₂, which should shift nothing, yet its vacuum step lies 0.26 ± 0.05 V from that of the stack with no layer, for an unknown cause. So the zero of these shifts is unsure by about that much, and those from the blank were mostly more negative than the measured ones.", "threshold_shift_of_all_cells_V": {"mean": -0.974, "standard_error": 0.083, "cells": 128, "mean_from_the_stack_with_no_layer": -0.709}, "r2SCAN": {"vacuum_step_hafnia_less_silica_eV": -0.71, "slab_gap_eV": 2.914, "highest_filled_state_shares": {"O": 0.95, "Si": 0.0, "Hf": 0.04, "Sr": 0.01, "Nb": 0.01}, "lowest_empty_state_shares": {"O": 0.32, "Si": 0.02, "Hf": 0.01, "Sr": 0.0, "Nb": 0.65}, "threshold_shift_V": -0.965, "largest_force_left_eV_per_angstrom": 0.083, "dopants": {"Nb": {"effective_coordination_number": 4.76, "oxygen_bond_angstrom": 1.934, "share_of_its_oxygens_on_Si": 0.3, "share_of_its_oxygens_on_Hf": 0.4}, "Sr": {"effective_coordination_number": 5.34, "oxygen_bond_angstrom": 2.55, "share_of_its_oxygens_on_Si": 0.46, "share_of_its_oxygens_on_Hf": 0.5}}, "Si_O_Si_bridges": 42, "oxygens_on_one_Si": 12, "O_O_bonds": 0}, "structure_from_the_learned_potentials": {"cell_angstrom": [10.5, 10.5, 30.0], "elements": "O O O Si O O O Si Si Si O O O O Si O O O O O O O O O O Si Si O O O Si Si O Si O O Si O O O Si Si Si O Si O O Si O O O O O O O O Si O Si O O Si Si O Si O Si Si O Si O O O Hf O O Hf O O Hf O O O Hf O O Hf Hf Hf O O Hf Hf O O O Hf Hf O O O O O O O Hf O Hf Hf Hf O O O O O O O Hf O O Hf O O Hf O Hf O O O Hf Hf O Hf O O O O O O O O Hf Hf O Sr Sr O Sr Sr Nb O O Nb O O Sr O O O Sr O O O", "tags": "1001110110101101100000101001101011100010000010100111001000101100001101112212211111121222211122112122221221111212122211112211211111112121122221211111111111111111111", "positions_angstrom": [[10.377, 0.837, 13.474], [8.244, 7.063, 5.475], [1.873, 1.411, 7.294], [4.902, 7.365, 12.728], [5.938, 8.181, 13.679], [2.388, 6.714, 10.565], [1.326, 9.439, 7.563], [7.293, 6.016, 11.257], [9.606, 2.548, 9.924], [7.905, 9.722, 8.771], [1.507, 8.354, 19.011], [9.821, 8.393, 6.753], [8.384, 6.933, 12.071], [2.561, 3.948, 10.363], [4.308, 3.884, 6.684], [4.203, 8.391, 11.638], [5.026, 3.405, 10.888], [9.495, 9.501, 9.1], [7.973, 9.884, 5.56], [5.726, 4.216, 5.96], [7.394, 2.097, 5.828], [3.8, 10.243, 7.789], [2.837, 10.487, 14.26], [7.485, 3.846, 7.877], [7.486, 5.994, 9.646], [7.238, 3.66, 6.264], [0.405, 1.994, 7.044], [0.882, 3.27, 13.656], [8.108, 7.338, 15.609], [1.698, 5.361, 8.03], [7.471, 0.532, 11.164], [2.68, 9.256, 8.411], [3.713, 6.641, 13.543], [2.654, 8.252, 11.184], [0.035, 2.352, 11.304], [7.784, 0.582, 7.89], [1.443, 4.853, 6.5], [3.001, 4.612, 5.989], [8.711, 2.783, 13.357], [8.394, 4.509, 5.485], [8.338, 4.94, 8.735], [3.43, 1.327, 7.684], [1.965, 6.646, 8.969], [0.536, 7.417, 9.026], [9.165, 10.243, 13.708], [4.382, 4.26, 8.287], [9.334, 4.129, 9.735], [0.031, 8.687, 8.156], [7.431, 8.528, 7.732], [2.462, 9.472, 10.03], [7.067, 9.85, 10.122], [5.808, 6.384, 11.765], [0.649, 3.451, 6.407], [0.347, 5.81, 5.696], [8.315, 1.66, 10.355], [4.195, 2.248, 6.596], [9.213, 5.822, 6.012], [9.158, 5.789, 7.638], [7.596, 3.961, 13.184], [9.852, 1.128, 6.164], [6.127, 1.167, 11.733], [3.951, 1.112, 14.428], [8.248, 0.815, 6.336], [3.086, 7.684, 8.351], [8.273, 8.459, 6.317], [10.147, 2.132, 8.439], [5.322, 2.485, 12.181], [3.887, 3.464, 9.672], [3.798, 1.894, 9.156], [10.25, 2.422, 12.97], [1.637, 8.642, 12.317], [7.626, 4.478, 11.667], [9.183, 1.056, 22.249], [5.259, 9.893, 22.95], [6.476, 5.196, 17.205], [3.985, 2.75, 24.147], [5.458, 6.213, 22.637], [1.801, 6.388, 16.81], [7.17, 6.875, 21.59], [3.103, 4.451, 19.994], [2.448, 10.341, 20.242], [7.044, 7.481, 18.472], [1.888, 1.69, 17.506], [2.879, 7.776, 23.894], [5.313, 2.626, 20.48], [1.091, 4.426, 22.454], [5.352, 2.68, 22.607], [7.812, 1.013, 23.785], [0.421, 6.422, 22.437], [7.27, 0.252, 18.106], [2.768, 2.399, 19.869], [8.495, 0.69, 19.627], [2.638, 4.429, 23.757], [3.44, 9.731, 24.342], [9.048, 3.935, 21.982], [2.284, 6.318, 20.4], [0.02, 2.624, 22.714], [4.189, 0.926, 20.21], [6.058, 8.162, 23.439], [6.907, 6.001, 24.134], [3.845, 4.333, 22.111], [6.373, 4.399, 22.23], [0.837, 4.466, 18.91], [8.773, 9.534, 23.747], [1.184, 8.371, 22.984], [3.857, 2.249, 17.427], [3.392, 4.151, 17.943], [6.034, 9.221, 18.702], [9.612, 4.076, 19.989], [8.034, 7.635, 23.309], [9.19, 4.634, 16.791], [9.181, 2.683, 24.267], [5.613, 8.769, 16.682], [1.508, 2.759, 24.319], [1.609, 6.184, 24.198], [1.163, 0.767, 22.779], [10.263, 10.236, 20.258], [8.392, 7.334, 20.018], [0.212, 2.438, 20.615], [4.904, 5.274, 19.796], [10.27, 9.863, 22.186], [3.912, 7.803, 22.236], [7.729, 9.292, 20.144], [6.472, 9.391, 15.123], [6.196, 0.07, 24.525], [6.33, 3.963, 19.174], [5.074, 9.639, 20.711], [9.802, 1.283, 18.245], [4.307, 8.027, 18.839], [3.065, 8.354, 20.22], [1.107, 1.153, 19.269], [5.431, 0.512, 14.734], [7.945, 4.327, 23.632], [9.524, 7.119, 18.189], [6.476, 0.952, 22.22], [9.484, 7.977, 21.835], [10.093, 6.033, 20.566], [6.706, 2.766, 24.115], [9.337, 6.059, 23.645], [3.862, 0.954, 22.271], [4.064, 6.041, 24.156], [0.918, 6.567, 18.565], [2.738, 1.149, 23.918], [8.003, 2.722, 19.622], [4.387, 6.387, 17.167], [1.129, 3.92, 16.424], [8.225, 0.03, 14.993], [2.144, 4.984, 12.432], [2.026, 0.582, 12.023], [8.998, 6.875, 13.906], [5.841, 2.78, 17.681], [7.929, 5.183, 14.153], [8.094, 6.071, 17.162], [4.515, 0.49, 18.32], [0.146, 6.206, 14.005], [1.792, 8.183, 14.671], [3.684, 2.327, 15.464], [8.29, 10.324, 12.348], [8.007, 5.254, 19.283], [7.942, 2.05, 16.643], [9.751, 8.749, 13.902], [6.137, 3.268, 13.364], [3.967, 1.92, 12.905]]}, "structure_after_r2SCAN": {"cell_angstrom": [10.5, 10.5, 30.0], "elements": "O O O Si O O O Si Si Si O O O O Si O O O O O O O O O O Si Si O O O Si Si O Si O O Si O O O Si Si Si O Si O O Si O O O O O O O O Si O Si O O Si Si O Si O Si Si O Si O O O Hf O O Hf O O Hf O O O Hf O O Hf Hf Hf O O Hf Hf O O O Hf Hf O O O O O O O Hf O Hf Hf Hf O O O O O O O Hf O O Hf O O Hf O Hf O O O Hf Hf O Hf O O O O O O O O Hf Hf O Sr Sr O Sr Sr Nb O O Nb O O Sr O O O Sr O O O", "tags": "1001110110101101100000101001101011100010000010100111001000101100001101112212211111121222211122112122221221111212122211112211211111112121122221211111111111111111111", "positions_angstrom": [[10.435, 0.936, 13.44], [8.244, 7.063, 5.475], [1.873, 1.411, 7.294], [4.958, 7.454, 12.68], [6.003, 8.365, 13.514], [2.384, 6.725, 10.564], [1.326, 9.439, 7.563], [7.322, 6.072, 11.22], [9.613, 2.579, 9.913], [7.905, 9.722, 8.771], [1.333, 8.703, 18.86], [9.821, 8.393, 6.753], [8.422, 7.02, 11.971], [2.618, 3.938, 10.403], [4.308, 3.884, 6.684], [4.225, 8.404, 11.549], [5.149, 3.458, 10.78], [9.495, 9.501, 9.1], [7.973, 9.884, 5.56], [5.726, 4.216, 5.96], [7.394, 2.097, 5.828], [3.8, 10.243, 7.789], [2.853, 10.652, 14.107], [7.485, 3.846, 7.877], [7.472, 6.008, 9.605], [7.238, 3.66, 6.264], [0.405, 1.994, 7.044], [0.886, 3.405, 13.615], [8.058, 7.548, 15.433], [1.698, 5.361, 8.03], [7.49, 0.579, 11.129], [2.68, 9.256, 8.411], [3.805, 6.749, 13.556], [2.663, 8.269, 11.17], [0.036, 2.4, 11.284], [7.784, 0.582, 7.89], [1.443, 4.853, 6.5], [3.001, 4.612, 5.989], [8.739, 2.874, 13.36], [8.394, 4.509, 5.485], [8.338, 4.94, 8.735], [3.43, 1.327, 7.684], [1.965, 6.646, 8.969], [0.536, 7.417, 9.026], [9.214, 10.358, 13.66], [4.382, 4.26, 8.287], [9.363, 4.158, 9.708], [0.031, 8.687, 8.156], [7.431, 8.528, 7.732], [2.451, 9.485, 10.011], [7.07, 9.876, 10.116], [5.842, 6.411, 11.757], [0.649, 3.451, 6.407], [0.347, 5.81, 5.696], [8.307, 1.712, 10.307], [4.195, 2.248, 6.596], [9.213, 5.822, 6.012], [9.158, 5.789, 7.638], [7.635, 4.062, 13.15], [9.852, 1.128, 6.164], [6.161, 1.219, 11.718], [3.952, 1.287, 14.272], [8.248, 0.815, 6.336], [3.086, 7.684, 8.351], [8.273, 8.459, 6.317], [10.147, 2.132, 8.439], [5.385, 2.571, 12.107], [3.924, 3.466, 9.669], [3.798, 1.894, 9.156], [10.278, 2.514, 12.953], [1.659, 8.706, 12.289], [7.7, 4.543, 11.627], [9.047, 1.415, 22.005], [5.124, 10.251, 22.706], [6.38, 5.474, 17.009], [3.85, 3.109, 23.904], [5.323, 6.572, 22.393], [1.718, 6.739, 16.658], [7.031, 7.234, 21.352], [2.972, 4.77, 19.748], [2.335, 10.684, 19.992], [6.923, 7.788, 18.253], [1.808, 1.972, 17.272], [2.743, 8.134, 23.65], [5.171, 2.974, 20.232], [0.955, 4.785, 22.21], [5.217, 3.039, 22.363], [7.677, 1.372, 23.542], [0.286, 6.781, 22.193], [7.173, 0.538, 17.821], [2.651, 2.724, 19.627], [8.391, 1.021, 19.344], [2.503, 4.788, 23.513], [3.304, 10.089, 24.098], [8.913, 4.291, 21.723], [2.188, 6.662, 20.168], [-0.115, 2.983, 22.47], [4.066, 1.256, 19.977], [5.922, 8.52, 23.195], [6.772, 6.359, 23.891], [3.709, 4.692, 21.868], [6.238, 4.757, 21.986], [0.805, 4.795, 18.749], [8.637, 9.893, 23.504], [1.049, 8.73, 22.74], [3.776, 2.549, 17.195], [3.281, 4.442, 17.672], [5.907, 9.544, 18.481], [9.497, 4.406, 19.733], [7.898, 7.994, 23.065], [9.108, 4.863, 16.782], [9.046, 3.042, 24.023], [5.502, 9.01, 16.462], [1.372, 3.118, 24.076], [1.474, 6.543, 23.954], [1.027, 1.126, 22.535], [10.135, 10.592, 20.011], [8.265, 7.68, 19.802], [0.081, 2.78, 20.377], [4.769, 5.597, 19.515], [10.134, 10.222, 21.942], [3.777, 8.162, 21.992], [7.598, 9.642, 19.902], [6.477, 9.583, 14.974], [6.061, 0.429, 24.281], [6.212, 4.274, 18.945], [4.951, 9.975, 20.481], [9.702, 1.64, 17.976], [4.16, 8.373, 18.594], [2.946, 8.696, 19.999], [0.991, 1.491, 19.033], [5.442, 0.716, 14.574], [7.809, 4.685, 23.389], [9.409, 7.434, 17.986], [6.34, 1.31, 21.977], [9.353, 8.335, 21.588], [9.979, 6.372, 20.318], [6.571, 3.124, 23.872], [9.202, 6.418, 23.401], [3.727, 1.312, 22.028], [3.928, 6.4, 23.912], [0.806, 6.911, 18.403], [2.602, 1.508, 23.674], [7.894, 3.044, 19.356], [4.306, 6.677, 16.965], [1.017, 4.23, 16.282], [8.247, 0.189, 14.903], [2.304, 5.012, 12.491], [2.042, 0.672, 11.879], [9.027, 7.009, 13.81], [5.744, 3.077, 17.449], [7.949, 5.3, 14.1], [7.998, 6.333, 17.026], [4.439, 0.792, 18.096], [0.15, 6.303, 13.973], [1.804, 8.409, 14.662], [3.654, 2.547, 15.233], [8.365, 10.403, 12.282], [7.853, 5.598, 19.119], [7.829, 2.357, 16.392], [9.8, 8.865, 13.833], [6.171, 3.37, 13.298], [3.972, 2.067, 12.743]]}, "run_times": ["melt and quench of 2 cells with the learned potential PET-MAD, 64 runs (163 atoms): 3,030 to 8,620 s each on 4 vCPUs (AMD EPYC, Intel Xeon).", "r²SCAN relaxation, 128 runs (163 atoms): 146 to 1,236 s each on 16 vCPUs (AMD EPYC, Intel Xeon).", "HSE06 single point, 4 runs (163 atoms): 432 to 804 s each on 16 vCPUs (AMD EPYC)."]}